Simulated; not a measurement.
{"formula": "CdGa4P4S", "space_group": "R3m", "property": "lattice thermal conductivity", "of": {"temperature_K": 300}, "method": {"name": "the phonons' Boltzmann equation with three-phonon, four-phonon and isotope scattering, and wave-like tunnelling between branches, on forces from r²SCAN", "program": "The DFT code, phono3py 4.13 and FourPhonon 1.3, with our own scripts for the force constants", "known_error": "In our test of r²SCAN near 300 K on 44 crystals that are bonded in three dimensions, it lay typically 13% above single crystals' measured values and 50% above polycrystals', and one in ten was off by a factor of 2."}, "notes": ["The crystal is taken as perfectly ordered, and any mixing of its elements on one kind of site, as in a solid solution, would usually lower the conductivity, and greatly if their masses differ widely.", "The conductivity is a mean over directions, for the perfect lattice as it is at 0 K, whether or not that survives to this temperature.", "The force constants were fitted to the forces in 142 randomly displaced supercells, with Born charges found by perturbation theory with r²SCAN.", "The strongest bonds set the cubic forces' share, which says little of a loosely held atom.", "The carriers' medians are weighted by the heat that each mode carries, and that of the free path needn't be the product of the other two. These medians follow whichever modes still carry the heat, so more scattering can raise them.", "The carriers' speed along a direction is only its part that way, and the figures that name no direction are of the mean.", "Branches are counted from the lowest at each wavevector.", "The phonons' mesh has 867 wavevectors, and a listed mode's share of the heat is that of all its equivalent wavevectors together. The modes nearest Γ also stand for the longer waves that the mesh misses, so their shares, and those of the lowest frequencies, depend on the mesh. The four-phonon rates are sampled at random, so the lifetime and share of a mode that is scattered mostly that way can be far off.", "The grains' walls are taken to scatter every phonon. The values by axis within one grain have the bulk crystal's tunnelling.", "An element's sites are numbered in the order in which the structure lists them.", "Wavevectors q are in the reciprocal axes of the conventional cell.", "The remaining notes are on the crystal's structure and ground state.", "The gap in r²SCAN is typically 20 to 30% too narrow, by our tests."], "structure": {"cell": {"a": 3.885, "c": 48.454}, "sites": [["Cd", "3a", 0, 0, 0], ["Ga", "3a", 0, 0, 0.1969], ["Ga", "3a", 0, 0, 0.4007], ["Ga", "3a", 0, 0, 0.5947], ["Ga", "3a", 0, 0, 0.7988], ["P", "3a", 0, 0, 0.0516], ["P", "3a", 0, 0, 0.2459], ["P", "3a", 0, 0, 0.4497], ["P", "3a", 0, 0, 0.8478], ["S", "3a", 0, 0, 0.6421]], "relaxed_in": "r²SCAN", "starting_structure": "a calculated one, made by putting other elements into a structure from the Materials Project or the Crystallography Open Database and relaxing it with the learned potential PET-OMat"}, "values": {"conductivity_W_per_m_K": 23, "conductivity_by_axis_W_per_m_K": {"a": 29, "b": 29, "c": 11}, "isotopically_pure_conductivity_W_per_m_K": 24, "conductivity_in_100_nm_grains_W_per_m_K": 9.7, "conductivity_by_axis_within_one_100_nm_grain_W_per_m_K": {"a": 13, "b": 13, "c": 2.9}, "frequency_below_which_heat_is_carried_in_100_nm_grains_cm-1": {"50%": 94, "90%": 157}, "percent_of_heat_by_the_lowest_three_branches_in_100_nm_grains": 20, "lattice_thermal_diffusivity_mm2_per_s": 13, "isochoric_heat_capacity_MJ_per_m3_K": 1.73, "heat_carriers": {"median_free_path_nm": 140, "median_speed_km_per_s": 2.6, "median_lifetime_ps": 57, "percent_of_heat_capacity_that_carries_half_the_heat": 2.0}, "heat_carriers_along_the_best_direction": {"median_speed_km_per_s": 2.1, "median_lifetime_ps": 49, "percent_of_heat_capacity_that_carries_half_the_heat": 1.5}, "heat_carriers_along_the_worst_direction": {"median_speed_km_per_s": 2.6, "median_lifetime_ps": 110, "percent_of_heat_capacity_that_carries_half_the_heat": 0.16}, "frequency_below_which_heat_is_carried_cm-1": {"50%": 74, "90%": 123}, "percent_of_heat_by_frequency_cm-1": {"0 to 20": 11, "20 to 40": 14, "40 to 60": 15, "60 to 80": 18, "80 to 100": 18, "100 to 120": 14, "120 to 140": 4, "140 to 160": 2, "over 160": 5}, "percent_of_heat_by_branch": {"1": 13, "2": 14, "3": 8, "4": 11, "5": 14, "6": 7, "7 to 30": 33}, "modes_that_carry_the_most_heat": [{"branch": 1, "at": "q = (1/17, 0, 0)", "equivalent_wavevectors": 6, "frequency_cm-1": 18, "speed_km_per_s": 3.1, "lifetime_ps": 510, "percent_of_heat": 4.8}, {"branch": 3, "at": "q = (1/17, 0, 0)", "equivalent_wavevectors": 6, "frequency_cm-1": 33, "speed_km_per_s": 5.0, "lifetime_ps": 140, "percent_of_heat": 3.5}, {"branch": 2, "at": "q = (1/17, 0, 0)", "equivalent_wavevectors": 6, "frequency_cm-1": 20, "speed_km_per_s": 3.2, "lifetime_ps": 340, "percent_of_heat": 3.3}, {"branch": 5, "at": "q = (0, 1/17, 1)", "equivalent_wavevectors": 6, "frequency_cm-1": 52, "speed_km_per_s": 5.0, "lifetime_ps": 110, "percent_of_heat": 2.6}, {"branch": 5, "at": "q = (1/17, 0, 1)", "equivalent_wavevectors": 6, "frequency_cm-1": 50, "speed_km_per_s": 4.2, "lifetime_ps": 110, "percent_of_heat": 1.9}, {"branch": 5, "at": "q = (0, 0, 1)", "equivalent_wavevectors": 2, "frequency_cm-1": 43, "speed_km_per_s": 6.2, "lifetime_ps": 100, "percent_of_heat": 1.8}, {"branch": 1, "at": "q = (1/17, 0, 1)", "equivalent_wavevectors": 6, "frequency_cm-1": 29, "speed_km_per_s": 2.9, "lifetime_ps": 200, "percent_of_heat": 1.7}, {"branch": 6, "at": "q = (2/17, 0, 0)", "equivalent_wavevectors": 6, "frequency_cm-1": 75, "speed_km_per_s": 4.8, "lifetime_ps": 91, "percent_of_heat": 1.6}], "heat_capacity_weighted_anharmonic_linewidth_percent_of_frequency": 0.65, "cubic_forces_at_classical_thermal_displacements_percent_of_harmonic": 16, "four_phonon_percent_of_heat_carrying_phonons_scattering": 15, "tunnelling_percent_of_conductivity": 0}, "ground_state": {"method": "r²SCAN", "program": "dft", "energy_above_hull_meV_per_atom": 21, "magnetic_order": "none"}, "notes_on_the_results": {"notes": ["The conductivity would be 20% higher without four-phonon scattering, and 3% lower in the relaxation-time approximation.", "Our own correction for the longest sound waves, which phono3py's mesh samples poorly, gives 10% of the conductivity.", "By the fitted force constants, the lowest optical mode at Γ is 44 cm⁻¹, moving the atoms mostly perpendicular to c, with 56% of its kinetic energy on Cd, 24% on Ga (11% on Ga4) and 10% on S; and the lowest mode of the waves that double the cell, at q = (0, 0, 3/2), is 27 cm⁻¹, moving the atoms mostly perpendicular to c, with 60% of its kinetic energy on Ga (20% on Ga1 and 18% on Ga3), 25% on P and 12% on Cd. Under 40 cm⁻¹ the fit can be off by tens of cm⁻¹, and can hide a weak instability.", "A separate calculation of its harmonic spectrum, by frozen waves, found no imaginary mode at its own wavevectors."]}, "run_times": {"this_property": ["Drawing of randomly displaced supercells: 1 s on 4 vCPUs (AMD EPYC).", "r²SCAN single point, 110 runs: from 7 s (50 atoms, 5 k-points) to 42 s (50 atoms, 24 k-points) on 16 vCPUs (AMD EPYC), summing to 20 min.", "r²SCAN single point, 36 runs (30 atoms): from 15 s (9 k-points) to 27 s (10 k-points) on 4 vCPUs (AMD EPYC), summing to 12 min.", "r²SCAN DFPT permittivity and Born charges with their ground state (10 atoms, 100 k-points, 675-point k-mesh for the density and further k-points of its own for the field's response): 45 s on 16 vCPUs (AMD EPYC).", "phono3py and FourPhonon, phonon Boltzmann transport with three-phonon scattering and randomly sampled four-phonon processes, after a fit of force constants to given forces (10 atoms, 867 three-phonon q-points): 4.6 min on 16 vCPUs (AMD EPYC).", "Together these used 7.5 vCPU-hours."]}}